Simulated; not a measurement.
{"formula": "SrNiPdGa2", "space_group": "I-4m2", "property": "orbital make-up of the electronic states", "method": {"name": "r²SCAN, with Löwdin's projections of the states", "program": "our DFT code", "known_error": "In our tests on 61 crystals, our DFT code and VASP agreed within 0.05 eV on a centre and 1 point on a share nine times in ten, but another choice of orbitals often changes a share by 10 to 60% of itself, and typically moves a centre by 0.1 eV, or by 0.3 for an early metal's d and 0.7 for a metal's p."}, "notes": ["Our DFT code projects the states on free atoms' orbitals, made orthogonal by Löwdin's method, and our own script averages over energy, so counts and shares are approximate.", "A shell's centre is the mean energy of the middle 80% of its filled states, over all its element's atoms, and its marks are the means around their 10% and 90% points. Its count includes its share of the bonds, so a formally empty shell has one too.", "Energies are from the Fermi level, and states are counted down to −12 eV, or −17 for Ga 4s and Ga 4p. A shell may have gaps between its marks, so its centre is a mean and needn't be a level. Weight in a distant band can pull a mark far out, and the centre too.", "Densities of states are of both spins, and are converged to about 5%, except beside narrow peaks and in dips. Those at the Fermi level are averaged over about 0.1 eV, so beside a steep edge they take in its tail.", "The rest of the states lies in shells that aren't named, such as most elements' outer s, or in no orbital, as between the atoms. Most metals' empty p shells aren't projected on, so their neighbours' counts and shares take in part of that weight.", "The empty d shell of Sr is projected on for the shares, and not for the counts.", "The d shell of Sr is wide enough to take in part of the neighbours' states, so its weight at the Fermi level can be too high."], "values": {"filled_shells": {"Ni 3d": {"electrons_per_atom": 8.9, "centre_eV": -1.65, "lower_mark_eV": -2.5, "upper_mark_eV": -0.9}, "Pd 4d": {"electrons_per_atom": 9.3, "centre_eV": -3.56, "lower_mark_eV": -4.8, "upper_mark_eV": -2.1}, "Ga 4s": {"electrons_per_atom": 1.4, "centre_eV": -6.47, "lower_mark_eV": -8.2, "upper_mark_eV": -1.8}, "Ga 4p": {"electrons_per_atom": 2.4, "centre_eV": -2.52, "lower_mark_eV": -5.4, "upper_mark_eV": -0.3}}, "states_at_the_fermi_level_per_eV_per_atom": 0.6, "mean_states_per_eV_per_atom_in_ranges_from_the_fermi_level": {"−1.5 to 0 eV": 0.72, "−0.3 to 0 eV": 0.7, "0 to 0.3 eV": 0.56, "0 to 1.5 eV": 0.49}, "shares_at_the_fermi_level_percent": {"Ga 4p": 38, "Ni 3d": 26, "Sr 4d": 14, "Pd 4d": 9, "Ga 4s": 4, "the rest": 8}, "states_at_the_fermi_level_per_eV_per_atom_of_its_element": {"Sr 4d": 0.43, "Ni 3d": 0.8, "Pd 4d": 0.28, "Ga 4s": 0.056, "Ga 4p": 0.58}}, "structure": {"cell": {"a": 4.308, "c": 10.349}, "sites": [["Sr", "2a", 0, 0, 0], ["Ni", "2c", 0, 0.5, 0.25], ["Pd", "2d", 0, 0.5, 0.75], ["Ga", "4e", 0, 0, 0.3634]], "relaxed_in": "r²SCAN", "starting_structure": "a calculated one from the Alexandria database"}, "ground_state": {"method": "r²SCAN", "program": "our DFT code", "energy_above_hull_meV_per_atom": 73, "magnetic_order": "none"}, "notes_on_the_results": {"notes": ["Within 1.5 eV of the Fermi level the density of states, per eV and atom and averaged over about 0.1 eV, is highest (1.83) at −1.35 eV. It stays above half of that from −2.08 to −1.18 eV, which reaches beyond those 1.5 eV. Within 1.5 eV of the Fermi level it is lowest (0.16) at −0.80 eV."]}, "run_times": {"this_property": ["Our DFT code, r²SCAN single point with density of states, 2 runs (5 atoms, 9×9×9 k-mesh, 17×17×17 k-mesh for the density of states): 60 to 61 s each on 4 vCPUs (AMD EPYC).", "Of these, the runs added for the analysis of the shells (methods run: r²SCAN) used 4.0 vCPU-minutes.", "Of these, the runs added for the analysis of the Fermi level (methods run: r²SCAN) used 4.1 vCPU-minutes.", "A calculation may also rest on runs that weren't added for it."]}}